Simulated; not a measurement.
{"material": "TiCo₃ on 3C-SiC(001)", "family": "contacts to silicon carbide", "design": {"semiconductor": "3C-SiC", "face": "(001)", "contact": "TiCo3"}, "name": "TiCo₃ on 3C-SiC(001)", "semiconductor": "3C-SiC", "semiconductor_face": "(001)", "contact": "TiCo3", "contact_structure": "relaxed from COD 1523987", "contact_space_group": "Pm-3m", "spin": "parallel moments", "terminating_element": null, "segregated_element": null, "method": "Periodic cells of alternating semiconductor and contact, each with two interfaces and its own orientation of the contact, which takes the strain. The learned potential PET-MAD chose each cell's endings and arrangement. Our DFT code then relaxed all but the semiconductor's middle in r²SCAN (PAW, 480 eV). A barrier joins r²SCAN's Fermi level to the bulk's HSE06 band edges through the electrostatic potential in that middle, with spin–orbit coupling in the valence edge. It and the interface energy are means of the cell's two interfaces. The interface energy is against the bulk semiconductor and the strained contact, whose strain energy is the learned potential's, at the chemical potentials given, which are in the middle of any range that is left free, and against the pure element for any added atoms. That with no reservoir has each cell at the potentials that favour it least, of those that the two crystals allow. A relaxation has settled once its forces are under 0.12 eV/Å and the next step promises under 0.03 eV, or once they are under 0.35 eV/Å and two steps have gained under 0.03 eV.", "check_against_measurements": {"summary": "This method failed its comparison with measurements on such contacts. Against 8 published barriers of cleanly laid or reacted contacts on bare 6H-SiC, it was 0.39 eV off (root mean square), and 0.18 eV too high on average. Seven more, on oxygen-covered 3C-SiC, were 0.71 eV too low. Over all 15, the difference between two contacts was 0.51 eV off, which is worse than the 0.41 eV of predicting none, and had the right sign in only 12 of 23 pairs that differ by 0.2 eV or more. Most compounds, and interface energies, are unchecked. The calculated gaps are 0.11 to 0.14 eV under the measured ones in Hara's thesis (Kyoto University). So these values are this method's, and aren't known to be a real contact's.", "properties": {}}, "notes": ["every interface is clean and at 0 K; the search lets the outer 3 to 4 Å of each crystal mix, which for a reactive metal can take up most or all of the contact, as that may be only 11 Å thick", "the search is short and can miss the lowest arrangement, and the barriers have no image lowering or band bending", "the k-mesh is shifted to leave out the zone's centre, so states at a band's very edge aren't sampled; a negative barrier means that the Fermi level lies in the band, and its size is rough", "VASP supplied the band edges' small steps from the k-mesh to the true extrema, and the spin–orbit shift", "the learned potential has no spin; in r²SCAN the moments were set parallel and no other order was tried, though the real crystal may be antiferromagnetic or nonmagnetic"], "caution": "Some of these results are doubtful; see the notes after them.", "electron_barrier_eV": 0.37, "hole_barrier_eV": 1.86, "hse06_band_gap_eV": 2.22, "interface_energy_J_per_m2": 1.7, "interface_energy_with_no_reservoir_J_per_m2": 2.23, "values_are": "means over the cells", "cells_without_a_result": 0, "barrier_standard_error_eV": 0.27, "barrier_standard_error_is": "from the 0.27 eV by which such a contact's cells usually scatter", "chemical_potentials_against_the_elements_eV": {"Si": -0.36, "C": -0.36, "Ti": -0.37, "Co": -0.12}, "cells": [{"contact_face": "(100)", "contact_strains_percent": [-4.0, -4.0], "area_angstrom2": 47.4, "formula": "C45Co52Si51Ti20", "electron_barrier_eV": 0.37, "hole_barrier_eV": 1.86, "interface_energy_J_per_m2": 1.7, "rough_electron_barriers_at_the_semiconductors_upper_and_lower_faces_from_the_field_in_its_middle_eV": [0.61, 0.12], "k_mesh": [4, 4, 1], "largest_force_eV_per_angstrom": 0.087, "relaxation_settled": false, "thickest_mixed_layer_angstrom": 2.3, "contact_atoms": 72, "contact_atoms_over_3.6_angstrom_from_the_semiconductors": 51, "structure_from_the_learned_potential": {"lattice_angstrom": [[3.079, 6.157, 0.0], [-6.157, 3.079, 0.0], [0.727, 1.306, 38.489]], "species": ["Co", "Co", "Co", "Co", "Co", "Co", "Co", "Co", "Si", "Co", "Ti", "Co", "Ti", "Ti", "Ti", "Co", "Co", "Si", "Si", "Si", "Si", "Si", "C", "C", "C", "C", "C", "Si", "Si", "Si", "Si", "Si", "C", "C", "C", "C", "C", "Si", "Si", "Si", "Si", "Si", "C", "C", "C", "C", "C", "Si", "Si", "Si", "Si", "Si", "C", "C", "C", "C", "C", "Si", "Si", "Si", "Si", "Si", "C", "C", "C", "C", "C", "Si", "Si", "Si", "Si", "Si", "C", "C", "C", "C", "C", "Si", "Si", "Si", "Si", "Si", "C", "C", "C", "C", "C", "Si", "Si", "Si", "Si", "Si", "C", "C", "C", "C", "C", "Si", "Si", "Si", "Si", "Si", "C", "C", "C", "C", "C", "Si", "Si", "Si", "Si", "Si", "Co", "Co", "Ti", "Ti", "Ti", "Ti", "Co", "Co", "Co", "Co", "Co", "Co", "Co", "Co", "Co", "Co", "Ti", "Ti", "Ti", "Ti", "Co", "Co", "Co", "Co", "Co", "Co", "Co", "Co", "Co", "Co", "Co", "Co", "Ti", "Ti", "Ti", "Ti", "Co", "Co", "Co", "Co", "Co", "Co", "Co", "Co", "Co", "Co", "Co", "Co", "Ti", "Ti", "Ti", "Ti", "Co", "Co", "Co", "Co"], "cartesian_positions_angstrom": [[-0.761, 4.792, -14.356], [-3.026, 4.076, -14.331], [-2.23, 1.841, -14.325], [0.043, 2.522, -14.324], [1.668, 5.558, -14.314], [-3.792, 6.389, -14.314], [-1.559, 7.206, -14.297], [-5.314, 3.276, -14.286], [0.071, 6.39, -13.025], [-4.533, 4.839, -12.641], [0.712, 3.975, -12.531], [-1.528, 3.346, -12.505], [-0.591, 0.993, -12.509], [-2.328, 5.652, -12.493], [-3.738, 2.623, -12.399], [-3.068, 7.858, -12.28], [0.072, 6.289, -10.788], [-4.921, 4.657, -10.452], [-1.3, 4.407, -10.448], [-1.796, 7.683, -10.356], [1.777, 4.672, -10.315], [-1.386, 1.662, -10.263], [-1.538, 6.082, -9.338], [-4.629, 3.106, -9.319], [1.526, 3.08, -9.286], [1.516, 6.187, -9.206], [-1.507, 3.105, -9.141], [-3.078, 6.118, -8.222], [-3.102, 3.1, -8.186], [0.008, 0.02, -8.176], [-0.02, 6.155, -8.139], [0.037, 3.096, -8.12], [-3.073, 7.683, -7.123], [-3.099, 1.553, -7.096], [-3.085, 4.621, -7.087], [0.015, 1.541, -7.068], [0.003, 4.63, -7.054], [-1.549, 7.696, -5.997], [-1.543, 1.542, -5.996], [1.553, 4.621, -5.991], [-1.546, 4.62, -5.983], [-4.612, 4.619, -5.978], [-4.618, 3.075, -4.902], [1.542, 3.083, -4.901], [1.543, 6.161, -4.907], [-1.543, 3.078, -4.905], [-1.543, 6.161, -4.903], [0.0, 6.157, -3.81], [-3.079, 3.079, -3.81], [-3.079, 6.157, -3.81], [0.0, 0.0, -3.81], [0.0, 3.079, -3.81], [-3.079, 1.539, -2.721], [-3.079, 4.618, -2.721], [-3.079, 7.696, -2.721], [0.0, 1.539, -2.721], [0.0, 4.618, -2.721], [1.539, 4.618, -1.633], [-1.539, 1.539, -1.633], [-1.539, 4.618, -1.633], [-1.539, 7.696, -1.633], [-4.618, 4.618, -1.633], [1.539, 6.157, -0.544], [-1.539, 3.079, -0.544], [-1.539, 6.157, -0.544], [-4.618, 3.079, -0.544], [1.539, 3.079, -0.544], [-3.079, 6.157, 0.544], [0.0, 0.0, 0.544], [0.0, 3.079, 0.544], [0.0, 6.157, 0.544], [-3.079, 3.079, 0.544], [-3.079, 7.696, 1.633], [0.0, 1.539, 1.633], [0.0, 4.618, 1.633], [-3.079, 1.539, 1.633], [-3.079, 4.618, 1.633], [-1.539, 4.618, 2.721], [-1.539, 7.696, 2.721], [-4.618, 4.618, 2.721], [1.539, 4.618, 2.721], [-1.539, 1.539, 2.721], [-1.539, 6.157, 3.81], [-4.618, 3.079, 3.81], [1.539, 3.079, 3.81], [1.539, 6.157, 3.81], [-1.539, 3.079, 3.81], [0.0, 3.084, 4.908], [0.0, 6.156, 4.904], [-3.078, 3.07, 4.909], [-3.078, 6.162, 4.894], [0.001, -0.008, 4.894], [-0.007, 1.523, 5.973], [-3.071, 4.63, 5.974], [-3.078, 7.695, 5.99], [-0.017, 7.675, 6.011], [0.018, 4.636, 6.011], [-4.617, 4.615, 7.041], [-1.536, 1.514, 7.075], [-1.541, 4.637, 7.075], [1.574, 4.624, 7.114], [-1.572, 7.684, 7.114], [-1.54, 3.075, 8.063], [-4.618, 6.142, 8.129], [-4.618, 3.087, 8.131], [1.581, 6.15, 8.253], [-1.581, 6.158, 8.254], [-0.034, 3.097, 9.177], [-3.044, 3.045, 9.179], [-3.185, 5.801, 9.322], [0.108, 0.357, 9.324], [0.003, 6.154, 9.345], [-2.64, 1.638, 11.1], [-0.427, 4.504, 11.102], [1.652, 5.446, 11.368], [-1.637, 6.846, 11.374], [-2.992, 4.042, 11.456], [-0.06, 2.101, 11.456], [-5.294, 3.015, 11.478], [-3.919, 6.204, 11.478], [-1.53, 3.07, 13.124], [0.01, 6.149, 13.137], [-0.792, 0.739, 13.194], [-2.269, 5.402, 13.199], [0.766, 3.852, 13.195], [-3.827, 2.29, 13.196], [-3.07, 7.689, 13.215], [-4.608, 4.609, 13.215], [-3.071, 3.827, 15.032], [0.011, 2.312, 15.032], [-1.515, 6.93, 15.046], [1.533, 5.367, 15.046], [-3.831, 6.15, 15.018], [-0.77, 4.613, 14.995], [-5.384, 3.071, 15.017], [-2.288, 1.528, 14.994], [-4.608, 4.609, 16.843], [-1.529, 3.07, 16.839], [-3.069, 7.688, 16.847], [0.01, 6.148, 16.844], [-2.299, 5.378, 16.843], [0.778, 3.839, 16.844], [-3.837, 2.303, 16.844], [-0.759, 0.763, 16.843], [-3.068, 3.84, 18.672], [0.007, 2.298, 18.671], [-1.53, 6.918, 18.671], [1.548, 5.38, 18.674], [-3.838, 6.149, 18.67], [-0.758, 4.61, 18.674], [-5.378, 3.071, 18.675], [-2.298, 1.532, 18.673], [-4.609, 4.612, 20.497], [-1.528, 3.065, 20.499], [-3.07, 7.686, 20.5], [0.012, 6.152, 20.5], [-2.302, 5.38, 20.495], [0.781, 3.836, 20.498], [-3.834, 2.299, 20.5], [-0.763, 0.765, 20.504], [-3.067, 3.839, 22.295], [0.013, 2.295, 22.316], [-1.538, 6.926, 22.303], [1.55, 5.373, 22.303], [-3.84, 6.142, 22.344], [-0.76, 4.608, 22.298], [-5.374, 3.074, 22.314], [-2.297, 1.534, 22.376]]}, "structure_relaxed_in_r2scan": {"lattice_angstrom": [[3.079, 6.157, 0.0], [-6.157, 3.079, 0.0], [0.691, 1.3, 39.051]], "species": ["Co", "Co", "Co", "Co", "Co", "Co", "Co", "Co", "Si", "Co", "Ti", "Co", "Ti", "Ti", "Ti", "Co", "Co", "Si", "Si", "Si", "Si", "Si", "C", "C", "C", "C", "C", "Si", "Si", "Si", "Si", "Si", "C", "C", "C", "C", "C", "Si", "Si", "Si", "Si", "Si", "C", "C", "C", "C", "C", "Si", "Si", "Si", "Si", "Si", "C", "C", "C", "C", "C", "Si", "Si", "Si", "Si", "Si", "C", "C", "C", "C", "C", "Si", "Si", "Si", "Si", "Si", "C", "C", "C", "C", "C", "Si", "Si", "Si", "Si", "Si", "C", "C", "C", "C", "C", "Si", "Si", "Si", "Si", "Si", "C", "C", "C", "C", "C", "Si", "Si", "Si", "Si", "Si", "C", "C", "C", "C", "C", "Si", "Si", "Si", "Si", "Si", "Co", "Co", "Ti", "Ti", "Ti", "Ti", "Co", "Co", "Co", "Co", "Co", "Co", "Co", "Co", "Co", "Co", "Ti", "Ti", "Ti", "Ti", "Co", "Co", "Co", "Co", "Co", "Co", "Co", "Co", "Co", "Co", "Co", "Co", "Ti", "Ti", "Ti", "Ti", "Co", "Co", "Co", "Co", "Co", "Co", "Co", "Co", "Co", "Co", "Co", "Co", "Ti", "Ti", "Ti", "Ti", "Co", "Co", "Co", "Co"], "cartesian_positions_angstrom": [[-0.751, 4.786, -14.46], [-3.003, 4.107, -14.446], [-2.209, 1.877, -14.427], [0.077, 2.52, -14.4], [1.753, 5.563, -14.389], [-3.769, 6.396, -14.378], [-1.56, 7.22, -14.392], [-5.263, 3.273, -14.378], [0.115, 6.372, -13.127], [-4.466, 4.798, -12.646], [0.744, 3.956, -12.531], [-1.532, 3.425, -12.538], [-0.578, 1.084, -12.49], [-2.296, 5.763, -12.454], [-3.65, 2.557, -12.377], [-3.045, 7.9, -12.236], [0.096, 6.292, -10.809], [-4.918, 4.638, -10.457], [-1.309, 4.412, -10.458], [-1.737, 7.711, -10.347], [1.755, 4.663, -10.316], [-1.374, 1.632, -10.247], [-1.546, 6.094, -9.341], [-4.627, 3.111, -9.278], [1.518, 3.07, -9.277], [1.519, 6.17, -9.188], [-1.507, 3.105, -9.156], [-3.088, 6.109, -8.216], [-3.095, 3.098, -8.179], [0.009, 0.019, -8.156], [-0.021, 6.148, -8.136], [0.03, 3.095, -8.118], [-3.074, 7.677, -7.115], [-3.096, 1.548, -7.092], [-3.083, 4.618, -7.077], [0.011, 1.543, -7.058], [-0.004, 4.626, -7.048], [-1.548, 7.694, -5.995], [-1.544, 1.541, -5.992], [1.55, 4.619, -5.99], [-1.548, 4.617, -5.98], [-4.613, 4.619, -5.977], [-4.618, 3.074, -4.901], [1.541, 3.082, -4.898], [1.543, 6.158, -4.904], [-1.544, 3.077, -4.9], [-1.542, 6.158, -4.9], [0.0, 6.157, -3.81], [-3.079, 3.079, -3.81], [-3.079, 6.157, -3.81], [0.0, 0.0, -3.81], [0.0, 3.079, -3.81], [-3.079, 1.539, -2.721], [-3.079, 4.618, -2.721], [-3.079, 7.696, -2.721], [0.0, 1.539, -2.721], [0.0, 4.618, -2.721], [1.539, 4.618, -1.633], [-1.539, 1.539, -1.633], [-1.539, 4.618, -1.633], [-1.539, 7.696, -1.633], [-4.618, 4.618, -1.633], [1.539, 6.157, -0.544], [-1.539, 3.079, -0.544], [-1.539, 6.157, -0.544], [-4.618, 3.079, -0.544], [1.539, 3.079, -0.544], [-3.079, 6.157, 0.544], [0.0, 0.0, 0.544], [0.0, 3.079, 0.544], [0.0, 6.157, 0.544], [-3.079, 3.079, 0.544], [-3.079, 7.696, 1.633], [0.0, 1.539, 1.633], [0.0, 4.618, 1.633], [-3.079, 1.539, 1.633], [-3.079, 4.618, 1.633], [-1.539, 4.618, 2.721], [-1.539, 7.696, 2.721], [-4.618, 4.618, 2.721], [1.539, 4.618, 2.721], [-1.539, 1.539, 2.721], [-1.539, 6.157, 3.81], [-4.618, 3.079, 3.81], [1.539, 3.079, 3.81], [1.539, 6.157, 3.81], [-1.539, 3.079, 3.81], [-0.001, 3.085, 4.9], [0.0, 6.157, 4.895], [-3.077, 3.072, 4.9], [-3.079, 6.164, 4.883], [0.0, -0.008, 4.883], [-0.009, 1.522, 5.953], [-3.069, 4.634, 5.953], [-3.078, 7.696, 5.968], [-0.02, 7.675, 5.994], [0.021, 4.638, 5.994], [-4.617, 4.617, 7.003], [-1.54, 1.519, 7.047], [-1.538, 4.637, 7.047], [1.58, 4.621, 7.089], [-1.578, 7.691, 7.089], [-1.539, 3.078, 8.023], [-4.624, 6.139, 8.096], [-4.611, 3.095, 8.096], [1.588, 6.146, 8.225], [-1.586, 6.166, 8.226], [-0.042, 3.076, 9.138], [-3.036, 3.078, 9.137], [-3.205, 5.767, 9.278], [0.128, 0.387, 9.279], [0.002, 6.154, 9.285], [-2.66, 1.65, 11.042], [-0.414, 4.502, 11.045], [1.64, 5.49, 11.226], [-1.633, 6.82, 11.223], [-3.016, 4.11, 11.363], [-0.054, 2.041, 11.364], [-5.285, 2.968, 11.456], [-3.942, 6.262, 11.455], [-1.533, 3.072, 13.12], [0.006, 6.155, 13.135], [-0.836, 0.738, 13.211], [-2.227, 5.407, 13.208], [0.747, 3.861, 13.217], [-3.813, 2.289, 13.216], [-3.072, 7.689, 13.265], [-4.612, 4.617, 13.23], [-3.058, 3.868, 15.063], [-0.009, 2.278, 15.068], [-1.498, 6.883, 15.134], [1.51, 5.421, 15.137], [-3.854, 6.172, 15.116], [-0.751, 4.582, 15.115], [-5.368, 3.05, 15.103], [-2.318, 1.565, 15.121], [-4.612, 4.608, 16.998], [-1.53, 3.08, 17.009], [-3.068, 7.694, 17.01], [0.002, 6.147, 17.023], [-2.306, 5.371, 17.018], [0.771, 3.833, 17.008], [-3.839, 2.315, 17.013], [-0.756, 0.772, 17.006], [-3.074, 3.836, 18.937], [0.006, 2.305, 18.918], [-1.526, 6.927, 18.903], [1.541, 5.382, 18.883], [-3.843, 6.149, 18.89], [-0.764, 4.609, 18.934], [-5.387, 3.081, 18.914], [-2.295, 1.535, 18.901], [-4.616, 4.61, 20.824], [-1.531, 3.065, 20.831], [-3.075, 7.695, 20.81], [0.016, 6.155, 20.817], [-2.312, 5.395, 20.812], [0.794, 3.838, 20.826], [-3.832, 2.291, 20.813], [-0.775, 0.767, 20.827], [-3.082, 3.819, 22.735], [0.016, 2.3, 22.8], [-1.531, 6.958, 22.747], [1.546, 5.375, 22.799], [-3.831, 6.146, 22.732], [-0.772, 4.621, 22.684], [-5.392, 3.077, 22.695], [-2.288, 1.528, 22.8]]}}], "notes_on_the_results": {"notes": ["the relaxation of cell 1 stopped before it had settled, so those values aren't a fully relaxed interface's", "in its cell the two crystals have mixed, so the interface isn't abrupt: the barrier there is that of the mixed layer found, and not of the contact's own crystal and face, and the interface energy includes the heat of that reaction, as far as this thin cell and short search let it go", "the search could add or remove atoms at the chemical potentials given, as if from a reservoir, and the interface energy includes what that gained; had the two crystals been their only source, with pure elements left over, the same cells would give 2.23 J/m², or less if those elements reacted in turn"]}, "run_times": ["structure search with the learned potential PET-MAD, 3 runs (168 to 194 atoms): 869 to 1,315 s each on 16 vCPUs (AMD EPYC, Intel Xeon).", "r²SCAN relaxation in our DFT code (168 atoms): 4,694 s on 16 vCPUs (Intel Xeon).", "r²SCAN single point in our DFT code (168 atoms): 12,130 s on 16 vCPUs (Intel Xeon)."]}